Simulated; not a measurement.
{"formula": "Ce2CrN3", "space_group": "Immm", "property": "magnetocrystalline anisotropy and orbital moments", "method": {"name": "r²SCAN with spin–orbit coupling, in the projected form, by second variation, summed by tetrahedra", "program": "dft", "known_error": "On 20 ferromagnetic metals in our tests, given their measured structures and orders, it had the measured easy direction for 16 and the anisotropy constant within a factor of two for 10, but another order can reverse its sign. r²SCAN has no unique form for spins that can tilt. On 60 random magnets with small cells, in the DFT code but with smearing, older PAW data and coarser k-meshes, the spin–orbit part in its multicollinear form, which we trust less, differed from the projected form's by a median of 21%, and had the other sign for 6. In the projected form, second variation came within 10% of self-consistent runs for 56 of the 58 of those that had both."}, "notes": ["The anisotropy is for 0 K, and includes the dipolar energy. We haven't tested the orbital moments against measurements.", "An element's sites are numbered as they come in the structure.", "The remaining notes are on the crystal's structure and ground state.", "r²SCAN leaves the 4f electron of trivalent Ce at the Fermi level, which can make an insulator a metal. A partly filled 4f shell has several states in r²SCAN, and a calculation can end in one that is up to 0.1 eV per atom above the lowest.", "r²SCAN can give a metal moments that are too large, or that the real one lacks, and can choose the wrong order."], "values": {"anisotropy_constant_MJ_per_m3": 1.97, "anisotropy_energy_meV_per_magnetic_atom": 1.0, "easy_axis": "[−0.10 1 0]", "direction_is_clear_of_the_k_point_error": true, "orbital_moments_μB": {"spins along [−0.10 1 0]": {"Ce": -0.032, "Cr": -0.039}, "spins along [1 0.08 0]": {"Ce": -0.018, "Cr": -0.034}}}, "structure": {"cell": {"a": 3.425, "b": 3.831, "c": 12.476}, "sites": [["Ce", "4i", 0, 0, 0.354], ["Cr", "2a", 0, 0, 0], ["N", "2d", 0.5, 0, 0.5], ["N", "4i", 0, 0, 0.1662]], "relaxed_in": "r²SCAN", "starting_structure": "a calculated one from the Materials Project"}, "ground_state": {"method": "r²SCAN", "program": "dft", "energy_above_hull_meV_per_atom": 0, "magnetic_order": "antiferromagnetic"}, "notes_on_the_results": {"notes": ["In the calculated order, spins are opposed in all of the Cr–Cr pairs at 3.42 Å and in all at 3.83 Å. The real crystal's pattern can be another.", "Spin–orbit coupling is added to the collinear state by second variation. In r²SCAN the spin moments within atomic spheres are Ce ±0.06, Cr ±2.08, N2 ±0.04 μB.", "The easiest direction is [−0.10 1 0]. Spins along [1 0.08 0] cost 1.01 meV per magnetic atom more, and along c, the hardest, 1.03. The barrier between the first two is K = 1.97 MJ/m³, to within about 0.02 from the k-points and how they are summed. The order has less symmetry than the crystal, and this is for the domain whose spins are reversed by the shortest step along [1 −1 1] and kept by that along [111].", "In meV per magnetic atom, the energy along [1 0.08 0] less that along [−0.10 1 0] is made of +1.01 from spin–orbit coupling in second variation with smearing, −0.02 from removing the smearing and +0.01 from the dipolar fields between the atoms (without a sample's shape). Half the change in each element's spin–orbit energy is Ce +1.01, Cr +0.02, N +0.00. That splits what two elements cause together equally between them, and would add up to the first part if second order were exact.", "Orbital moments are means over a site's atoms, projected on orthogonalised (Löwdin) atomic orbitals, in second variation, and positive where parallel to the atom's spin.", "The dipolar part is summed over the spin density of the run without spin–orbit coupling. It leaves out each atom's field on itself, taking an atom to be all the points that lie nearest to it. With touching spheres as the atoms, it would be −0.01 meV per magnetic atom, in place of +0.01.", "In its projected form, r²SCAN sees the spin density only along the direction that is being tested, so a tilt of the spins away from that direction has no exchange field.", "The finest k-mesh has 2,048 points. The directions' energies are summed on it by tetrahedra, which have no smearing but converge more slowly with the k-mesh. The density, the spin and orbital moments and the elements' shares have a Gaussian smearing of 0.1 eV. The PAW data and the cutoff, of 561 eV, are the defaults of the DFT code."]}, "run_times": {"this_property": ["r²SCAN single point (12 atoms, 256 k-points, spin-polarised): 28 s on 4 vCPUs (Intel Xeon).", "NumPy and SciPy, dipolar sum over the spin density: 5 s on 4 vCPUs (Intel Xeon).", "r²SCAN single point with force-theorem magnetic anisotropy, continued from the converged state, 2 runs (12 atoms, 256 k-points, spin-polarised): 76 s and 7.6 min (2,048-point k-mesh for the non-self-consistent bands) on 4 vCPUs (Intel Xeon).", "Together these used 38 vCPU-minutes."]}}